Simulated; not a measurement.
{"step": "HCl* → Cl* + H*", "face": "IrSi(011)", "about": "Part of a network of reactions for the thermal atomic layer deposition of IrSi on itself. The slab was cut from the crystal at rev-vdW-DF2's lattice (a = 5.556, b = 3.295, c = 6.265 Å), and is 7.4 Å thick, with its lowest 50% of atoms held and Si outermost. In rev-vdW-DF2 it had the lowest surface energy, by only 1 to 3%, of 38 endings of 9 low-index faces that aren't polar, each in its smallest cell, at chemical potentials midway between those of the film's equilibria with its two neighbouring solids. In rev-vdW-DF2's tests of this slab with Cl, CO and an adatom, a finer k-mesh than the energies' moved an energy of adsorption by up to 0.03 eV (1.6%), and more held layers by 0.07 eV (4.1%), where the percentages are of those energies' mean size.", "method": "Plane-wave PAW DFT in our DFT code. rev-vdW-DF2 made the structures and vibrations, from starts that learned potentials proposed, and r²SCAN+rVV10, optB88-vdW and RPBE are single points on those structures. optB88-vdW is close kin to rev-vdW-DF2, so their agreement shows little, and RPBE has no dispersion, so it binds large fragments too weakly. A star marks what is adsorbed. Each fragment is alone in its cell on a clean face, where a film that grows is crowded and rough. Energies are electronic, with no zero-point energy unless they say so. The slab is Ir48Si48, with its lowest 48 atoms held, in a cell of 1.57 nm² by 22.5 Å, with a dipole correction. Its k-mesh is 2×2 shifted for structures and 2×2 shifted for energies, which are extrapolated from a Gaussian smearing of 0.2 eV. Each energy had a search for lower electronic states. rev-vdW-DF2's also tested for a magnet, and the other methods have spin only where it found one. Wavenumbers are with the slab held still, so by the reduced mass the stretch of a bond to one of its atoms is too low, by up to about half where that atom is much the lighter. Reactants and products are each at their lowest found, and apart, from runs that aren't among those timed here. Free molecules and solids were relaxed in rev-vdW-DF2 too, in cells and meshes of their own, and each method has one cutoff for them and the slab. Atoms count as bonded within 1.22 times the sum of their covalent radii plus 0.1 Å, and hollows of different stacking aren't told apart.", "search": "The learned potential PET-MAD began 18 scans and 40 guesses with the bonds half made, and refined the lowest, which it also tried at 24 other places. Another learned potential climbed from 32 copies of the lowest tops. DFT tried 4 of the lowest paths, and a lower one may exist. Moves between sites and conformers are taken to be faster than the step. One calculator jumped between all these structures, which is the likely cause of any warning on its trajectory's energy.", "known_errors": ["Against 15 barriers of small molecules on Ru, Rh, Ir and NiAl, derived from measurements (three are those of functionals that match molecular beams, one of them RPBE), the mean absolute error was 0.41 eV (46% of the mean size) in rev-vdW-DF2, 0.50 (55%) in r²SCAN+rVV10, 0.35 (39%) in optB88-vdW and 0.16 (18%) in RPBE. On average rev-vdW-DF2 put the 7 from the gas 0.56 eV (77%) too low, the 5 splittings on the surface 0.29 eV (31%) too low and the 3 recombinations 0.28 eV (22%) too high. In rev-vdW-DF2, 29 differences between them of over 0.2 eV (0.87 on average) were 58% off, and 86% had the right sign. So rev-vdW-DF2 missed our pass mark (0.2 eV and 25%, with differences under 50% off and 85% right in sign). RPBE met it. Trends between faces are barely tested. No measured case had a halogen, a precursor or a large ligand, or was on Mo or a silicide.", "A random 162 steps were searched again on PET-MAD alone, about three times as hard and from another seed. In rev-vdW-DF2 its top was over 0.1 eV lower (about 14% of a typical barrier) in 24, and that much higher in 11. Only 10 of the lower ones were converged saddles that lead to the products, and those were at most 0.5 eV lower.", "As a test of the program alone, VASP made r²SCAN+rVV10 single points on the same structures for 1099 steps of smaller fragments without spin. Its barriers differed from our DFT code's by a mean 0.004 eV (0.6% of their mean size), and by at most 0.03."], "outcome": "The top is a saddle that was converged on DFT's forces, with a negative curvature along its mode. DFT relaxations from its two sides gave the structures before and after it. Those could stop at 0.05 eV/Å, so either may be a shelf and no true minimum.", "top_above_the_reactants_eV": {"rev-vdW-DF2": 0.08, "r²SCAN+rVV10": 0.08, "optB88-vdW": 0.11, "RPBE": 0.23, "range": "0.15 eV, 120% of their mean size (0.03 eV without RPBE)"}, "top_above_the_free_molecule_eV": {"rev-vdW-DF2": -0.26, "r²SCAN+rVV10": -0.31, "optB88-vdW": -0.26, "RPBE": 0.22, "range": "0.53 eV, 202% of their mean size (0.05 eV without RPBE)", "signs": "differ, but only by RPBE's"}, "reaction_energy_eV": {"rev-vdW-DF2": -1.39, "r²SCAN+rVV10": -1.67, "optB88-vdW": -1.33, "RPBE": -1.32, "range": "0.35 eV, 25% of their mean size (0.34 eV without RPBE)", "signs": "agree"}, "rates": {"about": "By transition-state theory, at kT/h over the highest in free energy of the top and the two sides, with no tunnelling, diffusion or count of equivalent paths. Where two fragments meet, a constant is per site, and is to be multiplied by both coverages. The adsorbate's atoms vibrate harmonically on a rigid slab, with imaginary modes and those under 50 cm⁻¹ raised to that, which understates the entropy of what is loosely bound.", "°C": [200, 300, 400], "forward": {"rev-vdW-DF2_zero_point_change_to_the_top_eV": -0.09, "rev-vdW-DF2_prefactor_over_the_top_at_300_°C_per_s": "1.0e+12", "log10_rate_constant_per_s": {"rev-vdW-DF2": [12.1, 12.1, 12.1], "r²SCAN+rVV10": [12.1, 12.1, 12.1], "optB88-vdW": [11.8, 11.9, 11.9], "RPBE": [10.5, 10.8, 11.0], "range": [1.6, 1.3, 1.1], "range_without_RPBE": [0.3, 0.2, 0.2]}}, "backward": {"rev-vdW-DF2_zero_point_change_to_the_top_eV": -0.11, "rev-vdW-DF2_prefactor_over_the_top_at_300_°C_per_s": "9.5e+12", "log10_rate_constant_per_s": {"rev-vdW-DF2": [-1.6, 1.0, 2.8], "r²SCAN+rVV10": [-4.6, -1.4, 0.7], "optB88-vdW": [-1.2, 1.3, 3.1], "RPBE": [-2.4, 0.3, 2.2], "range": [3.4, 2.7, 2.4], "range_without_RPBE": [3.4, 2.7, 2.4]}}, "from_the_gas": {"about": "Of an ideal gas that is trapped at every collision, and then either leaves or takes this step, on 15 sites a nm².", "collisions_per_site_and_s_at_10_Pa": [13000.0, 12000.0, 11000.0], "log10_chance_per_collision": {"rev-vdW-DF2": [0.0, -0.1, -0.2], "r²SCAN+rVV10": [0.0, 0.0, -0.1], "optB88-vdW": [0.0, -0.1, -0.2], "RPBE": [-3.9, -3.6, -3.3], "range": [3.9, 3.6, 3.2], "range_without_RPBE": [0.0, 0.1, 0.1]}}}, "in_rev-vdW-DF2": {"apart": {"HCl*": "no bond to the slab", "Cl*": "Cl to 1 Si", "H*": "H to 1 Ir"}, "along_the_path": {"before": {"eV_against_the_top_on_the_structures_mesh": -0.08, "parting_Cl1–H2_Å": 1.34, "bonded": "no bond to the slab"}, "top": {"eV_against_the_top_on_the_structures_mesh": 0.0, "parting_Cl1–H2_Å": 1.55, "bonded": "H to 1 Ir"}, "after": {"eV_against_the_top_on_the_structures_mesh": -1.47, "parting_Cl1–H2_Å": 4.97, "bonded": "Cl to 1 Si; H to 1 Ir"}}, "at_the_top": {"bonds_to_the_slab_Å": {"H2–Ir(s)": [1.89]}, "own_bonds_Å": {"Cl1–H2": 1.55}, "bader_charge_e": -0.22, "bader_charges_e": {"Cl1": -0.43, "H2": 0.21}, "work_function_eV": {"clean": 4.95, "with_it": 5.18}, "d_band_centre_of_the_bonded_atoms_when_clean_eV": -2.08, "largest_move_of_a_slab_atom_Å": 0.12, "wavenumbers_cm-1": "317i 51 116 283 547 711", "structure_Å": "Cl1 0.00 0.00 2.10; H2 1.05 -0.24 0.99; Ir(s) 1.78 -0.40 -0.75"}}, "notes": ["No barrier was sought between the gas and its adsorbed state."], "run_times": ["a search for a fragment's poses with the learned potential PET-MAD (98 atoms): 233 s on 16 vCPUs (Intel Xeon).", "a search for a step's saddles with the learned potential PET-MAD (98 atoms): 788 s on 16 vCPUs (AMD EPYC).", "rev-vdW-DF2 search for a saddle and its ends in our DFT code, with the learned potential PET-MAD choosing the steps, 2 runs (98 atoms): 438 to 721 s each on 16 vCPUs (AMD EPYC, Intel Xeon).", "rev-vdW-DF2 relaxation of a slab in our DFT code (96 atoms): 55 s on 16 vCPUs (AMD EPYC).", "rev-vdW-DF2 single point on a slab in our DFT code, with a search for lower electronic states, 3 runs (96 to 98 atoms): 24 to 241 s each on 16 vCPUs (AMD EPYC).", "r²SCAN+rVV10 single point on a slab in our DFT code, with a search for lower electronic states, 2 runs (96 to 98 atoms): 126 to 138 s each on 16 vCPUs (AMD EPYC).", "optB88-vdW single point on a slab in our DFT code, with a search for lower electronic states, 2 runs (96 to 98 atoms): 24 to 28 s each on 16 vCPUs (AMD EPYC).", "RPBE single point on a slab in our DFT code, with a search for lower electronic states, 2 runs (96 to 98 atoms): 21 to 22 s each on 16 vCPUs (AMD EPYC).", "searches for saddles and their ends with a learned potential, and not DFT (98 atoms): 19 s on one shared H100.", "rev-vdW-DF2 force constants of an adsorbate by finite differences in our DFT code (98 atoms): 207 s on 16 vCPUs (AMD EPYC)."]}